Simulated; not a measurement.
{"formula": "Co2Ge3Se3", "space_group": "R-3", "property": "relaxed structure and formation energy", "method": {"name": "r²SCAN", "program": "dft", "known_error": "On compounds other than oxides and halides in our tests, it missed measured formation enthalpies by 0.06 eV per atom and volumes by 1.6% on average. Its competing phases and elements may have used any of our builds. Put on one zero, their energies agreed within 0.13 meV per atom in nine of ten, but about one magnetic run in fifty ended in another state."}, "notes": ["A learned potential took the relaxation's first steps, and DFT finished it. No distortion of lower symmetry was looked for, except any that an order of spins or orbitals brings, so the crystal may be unstable against one.", "The hull is built from a list of measured and predicted phases of these elements, in the same method. Most of those were relaxed by a learned potential and then loosely by DFT, which in a few left the potential's cell as it was.", "In our tests the cohesive energies of 22 transition metals missed by 0.4 eV per atom on average, and a compound carries its elements' errors in proportion.", "A label such as Co1 counts that element's sites, in the structure's order.", "Our list of phases has no other structure of this formula, so none was compared."], "structure": {"cell": {"a": 11.719, "c": 14.382}, "sites": [["Co", "6c", 0, 0, 0.2499], ["Co", "18f", 0.0009, 0.5001, 0.2517], ["Ge", "18f", 0.004, 0.167, 0.8396], ["Ge", "18f", 0.0575, 0.7864, 0.4433], ["Se", "18f", 0.0186, 0.1803, 0.3344], ["Se", "18f", 0.0541, 0.601, 0.6006]], "relaxed_in": "r²SCAN", "before_relaxation": {"source": "a calculated one from the Materials Project", "space_group": "R-3", "cell": {"a": 11.715, "c": 14.373}, "sites": [["Co", "6c", 0, 0, 0.2502], ["Co", "18f", 0.0007, 0.4999, 0.2518], ["Ge", "18f", 0.0041, 0.1672, 0.8393], ["Ge", "18f", 0.0578, 0.786, 0.4432], ["Se", "18f", 0.0185, 0.1801, 0.3347], ["Se", "18f", 0.0543, 0.6012, 0.6006]]}}, "values": {"formation_energy_eV_per_atom": -0.319, "energy_above_hull_meV_per_atom": 0, "cohesive_energy_eV_per_atom": 3.9, "band_gap_eV": 0.74, "gap_is_direct": true, "least_direct_gap_eV": 0.74, "density_g_per_cm3": 6.67, "volume_Å3_per_atom": 17.82, "magnetic_order": "none", "dimensions_of_bonding": 3, "is_polar": false, "nearest_neighbours_Å": {"Co–Ge": 2.3, "Co–Se": 2.35}, "neighbours": {"Co1": "3 Ge at 2.32 Å and 3 Se at 2.35 Å", "Co2": "3 Ge (1 at 2.30, 1 at 2.31 and 1 at 2.32 Å) and 3 Se (1 at 2.36, 1 at 2.38 and 1 at 2.39 Å)", "Ge1": "2 Co at 2.30 and 2.32 Å and 3 Se (1 at 2.52, 1 at 2.71 and 1 at 3.11 Å) [GeSe₃, with angles of 85, 87 and 154°; 2 more Se at 3.27 to 3.35 Å]", "Ge2": "2 Co at 2.31 and 2.32 Å and 3 Se (1 at 2.53, 1 at 2.71 and 1 at 3.12 Å) [GeSe₃, with angles of 85, 88 and 156°; 1 more Se at 3.26 Å]", "Se1": "2 Co at 2.35 and 2.39 Å and 3 Ge (1 at 2.53, 1 at 2.71 and 1 at 3.11 Å)", "Se2": "2 Co at 2.36 and 2.38 Å and 3 Ge (1 at 2.52, 1 at 2.71 and 1 at 3.12 Å)"}, "shortest_distances_of_other_pairs_Å": {"Ge–Ge": 3.17}, "lowest_mixture_of_other_formulas": [{"formula": "CoGeSe", "space_group": "Pbca", "share_of_atoms": 0.75, "formation_energy_eV_per_atom": -0.238, "structure_is_by_analogy": true}, {"formula": "GeSe2", "space_group": "P2_1/c", "share_of_atoms": 0.188, "formation_energy_eV_per_atom": -0.317, "structure_is_from": "the Materials Project"}, {"formula": "Ge", "share_of_atoms": 0.062}], "energy_above_that_mixture_meV_per_atom": -80}, "measured": ["Measured on CoGe1.5Se1.5 (alloy, skutterudite-type, ordered anions, R-3): density 6.65 g/cm³ (298 K, X-ray density).", "Measured on CoGe1.5Se1.5 (alloy, rhombohedral, R-3): density 6.643 g/cm³ (X-ray density).", "Measured on Co2Ge3Se3 (R3): volume 17.86 Å³/atom (diffraction)."], "notes_on_the_results": {"notes": ["Through its 3 Se, each Co shares corners with 3 Co (Co–Se–Co 121°) and 9 Ge. Through its 3 Se, each Ge shares an edge with 1 Ge, and corners with 6 Co and 4 Ge (Ge–Se–Ge 65 to 96°).", "The formation energy is relative to ferromagnetic fcc Co (lower in r²SCAN than its usual form), diamond Ge and trigonal Se.", "The relaxed crystal is itself among the listed phases, one from the Materials Project, and the Materials Project or the COD lists a sample in its space group.", "No moments survive from a start with parallel spins.", "The band gap is direct, at Γ. The conduction bands are as low at a point near k = (0.42, −0.17, 0.58), to within 0.01 eV. Here k is in the reciprocal axes of the conventional cell.", "At its size, the gap in r²SCAN is typically 20 to 40% too narrow, by our tests, and can be under half the real one."]}, "run_times": {"relaxation_and_ground_state": ["The learned potential PET-OMat, first guess at the structure, which DFT may not use (32 atoms): 12 s on 4 vCPUs (AMD EPYC).", "r²SCAN single point, 3 runs (32 atoms): from 15 s (3×3×3 k-mesh, spin-polarised) to 25 s (128 k-points) on 16 vCPUs (AMD EPYC), summing to 55 s.", "r²SCAN relaxation (32 atoms, 32 k-points, 6 steps): 19 s on 16 vCPUs (AMD EPYC).", "r²SCAN single point with band energies, 5 runs (32 atoms, 54 k-points): from 20 s (bands at 19 k-points) to 35 s (bands at 46 k-points) on 16 vCPUs (AMD EPYC), summing to 2.0 min.", "Together these used 53 vCPU-minutes."]}}